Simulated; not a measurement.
{"series": "H replaced by X (12.2 per nm², or 1 for each (1×1) cell of the unreconstructed face), on 4H-SiC(000-1), with one H on each top C atom", "what_changes": "the halogen X", "about": "These values are gathered from the members' own records, and the series may have further members that aren't given here. A pair of members is compared in the methods that have both. The methods disagree on it if two put it in opposite orders, each by more than any stated margin, and it's otherwise too close to tell if one is within that margin. Signs are counted likewise. A percentage is null where the mean size is within the margin. Agreement between methods doesn't show that they're right.", "quantities": [{"quantity": "the mean energy of H(surface) + HX(g) → X(surface) + H₂(g), in eV", "methods_and_checks": ["r²SCAN+rVV10, on the lowest structures that a search on learned potentials and DFT's relaxations found. A mean or a change counts from the starting surface. RPBE, rev-vdW-DF2 and HSE06 are single points on the r²SCAN+rVV10 structures and lattice, and of those only rev-vdW-DF2 has dispersion. The cell keeps the untreated lattice, so a modified layer can be strained. Energies have no zero-point, thermal or spin–orbit terms, and none is a barrier. Against measurements, r²SCAN+rVV10 overbound atoms on metals by a mean 12% of their bonds (28% for halogens), where RPBE erred by 5%, and its shifts of levels were off by 38%. Both missed our marks. No binding energy was checked on a semiconductor."], "members": [{"member": "F", "note": "Back bonds broken in the cell, besides those of the atoms that were exchanged: 12. Added atoms that lie beneath a neighbour: 0. Atoms other than H, N, O, S and halogens that lie over 1.2 Å from the starting places that they best match: 12 C (up to 2.0 Å) and 12 Si (up to 1.8 Å). With so many moved, another matching of the atoms could give far fewer broken and new bonds. New bonds among the surface's own atoms: 12 C–C.", "r²SCAN+rVV10": -0.09, "RPBE": 0.14, "rev-vdW-DF2": -0.12, "HSE06": 0.16}, {"member": "Cl", "note": "Back bonds broken in the cell, besides those of the atoms that were exchanged: 12. Added atoms that lie beneath a neighbour: 0. Atoms other than H, N, O, S and halogens that lie over 1.2 Å from the starting places that they best match: 12 C (up to 2.0 Å) and 12 Si (up to 1.8 Å). With so many moved, another matching of the atoms could give far fewer broken and new bonds. New bonds among the surface's own atoms: 12 C–C.", "r²SCAN+rVV10": 0.73, "RPBE": 1.16, "rev-vdW-DF2": 0.62, "HSE06": 1.03}, {"member": "Br", "note": "Back bonds broken in the cell, besides those of the atoms that were exchanged: 12. Added atoms that lie beneath a neighbour: 0. Atoms other than H, N, O, S and halogens that lie over 1.2 Å from the starting places that they best match: 12 C (up to 2.0 Å) and 12 Si (up to 1.8 Å). With so many moved, another matching of the atoms could give far fewer broken and new bonds. New bonds among the surface's own atoms: 12 C–C.", "r²SCAN+rVV10": 1.36, "RPBE": 1.85, "rev-vdW-DF2": 1.23, "HSE06": 1.65}, {"member": "I", "note": "Back bonds broken in the cell, besides those of the atoms that were exchanged: 24. Added atoms that lie beneath a neighbour: 1. Atoms other than H, N, O, S and halogens that lie over 1.2 Å from the starting places that they best match: 7 C (up to 4.6 Å; 6 lifted by over 1.5 Å, and at most 3.3) and 5 Si (up to 5.7 Å; 3 lifted by over 1.5 Å, and at most 5.4). With so many moved, another matching of the atoms could give far fewer broken and new bonds. New bonds among the surface's own atoms: 2 Si–Si, 7 C–C and 3 C–Si.", "r²SCAN+rVV10": 1.74, "RPBE": 1.84, "rev-vdW-DF2": 1.58, "HSE06": 2.06}], "agreement": {"margin": 0.03, "all methods": {"on_each_member's_sign": {"agree": 3, "disagree": 1}, "on_each_pair's_order": {"agree": 5, "disagree": 0, "too_close_to_tell": 1}}, "RPBE against r²SCAN+rVV10": {"on_each_member's_sign": {"agree": 3, "disagree": 1}, "on_each_pair's_order": {"agree": 5, "disagree": 0, "too_close_to_tell": 1}, "mean_difference": 0.312, "mean_absolute_difference_as_percent_of_the_mean_size": 31.9, "mean_absolute_difference_in_changes_between_members_as_percent_of_their_mean_size": 22.4}, "rev-vdW-DF2 against r²SCAN+rVV10": {"on_each_member's_sign": {"agree": 4, "disagree": 0}, "on_each_pair's_order": {"agree": 6, "disagree": 0}, "mean_difference": -0.108, "mean_absolute_difference_as_percent_of_the_mean_size": 11.0, "mean_absolute_difference_in_changes_between_members_as_percent_of_their_mean_size": 6.7}, "HSE06 against r²SCAN+rVV10": {"on_each_member's_sign": {"agree": 3, "disagree": 1}, "on_each_pair's_order": {"agree": 6, "disagree": 0}, "mean_difference": 0.29, "mean_absolute_difference_as_percent_of_the_mean_size": 29.6, "mean_absolute_difference_in_changes_between_members_as_percent_of_their_mean_size": 3.6}}}, {"quantity": "the rise of the vacuum level over the slab's inside, in eV", "methods_and_checks": ["r²SCAN+rVV10, on the lowest structures that a search on learned potentials and DFT's relaxations found. A mean or a change counts from the starting surface. RPBE, rev-vdW-DF2 and HSE06 are single points on the r²SCAN+rVV10 structures and lattice, and of those only rev-vdW-DF2 has dispersion. The cell keeps the untreated lattice, so a modified layer can be strained. Energies have no zero-point, thermal or spin–orbit terms, and none is a barrier. Against measurements, r²SCAN+rVV10 overbound atoms on metals by a mean 12% of their bonds (28% for halogens), where RPBE erred by 5%, and its shifts of levels were off by 38%. Both missed our marks. No binding energy was checked on a semiconductor. A rebuilt layer's shift of levels depends on the structure that its search ended in, which all the methods share. In 76 such layers a second search moved it by a mean 22% (0.24 eV) in r²SCAN+rVV10, and by up to 2 eV, with a change of sign. It moved 78 plain overlayers' shifts by a mean 4%, and seven of those by 0.05 to 0.5 eV."], "members": [{"member": "F", "r²SCAN+rVV10": 4.35, "RPBE": 4.2, "rev-vdW-DF2": 4.19, "HSE06": 4.55}, {"member": "Cl", "r²SCAN+rVV10": 2.77, "RPBE": 2.65, "rev-vdW-DF2": 2.62, "HSE06": 2.85}, {"member": "Br", "r²SCAN+rVV10": 2.33, "RPBE": 2.15, "rev-vdW-DF2": 2.15, "HSE06": 2.37}, {"member": "I", "r²SCAN+rVV10": 1.95, "RPBE": 1.83, "rev-vdW-DF2": 1.78, "HSE06": 1.94}], "agreement": {"margin": 0.03, "all methods": {"on_each_member's_sign": {"agree": 4, "disagree": 0}, "on_each_pair's_order": {"agree": 6, "disagree": 0}}, "RPBE against r²SCAN+rVV10": {"on_each_member's_sign": {"agree": 4, "disagree": 0}, "on_each_pair's_order": {"agree": 6, "disagree": 0}, "mean_difference": -0.142, "mean_absolute_difference_as_percent_of_the_mean_size": 5.0, "mean_absolute_difference_in_changes_between_members_as_percent_of_their_mean_size": 2.7}, "rev-vdW-DF2 against r²SCAN+rVV10": {"on_each_member's_sign": {"agree": 4, "disagree": 0}, "on_each_pair's_order": {"agree": 6, "disagree": 0}, "mean_difference": -0.165, "mean_absolute_difference_as_percent_of_the_mean_size": 5.8, "mean_absolute_difference_in_changes_between_members_as_percent_of_their_mean_size": 1.3}, "HSE06 against r²SCAN+rVV10": {"on_each_member's_sign": {"agree": 4, "disagree": 0}, "on_each_pair's_order": {"agree": 6, "disagree": 0}, "mean_difference": 0.0775, "mean_absolute_difference_as_percent_of_the_mean_size": 2.9, "mean_absolute_difference_in_changes_between_members_as_percent_of_their_mean_size": 8.8}}}, {"quantity": "the energy to take off SiX(g), in eV", "methods_and_checks": ["r²SCAN+rVV10. Each value is one local removal from the lowest structure that a search found, with ligands from within 5 Å. What stays behind was only relaxed, so a value is an upper bound, and can jump by several eV between members with the atom that was within reach and how well its hole heals. All the methods share those structures, so their agreement doesn't make such a jump a trend in etching. None has been checked against a measurement. RPBE, rev-vdW-DF2 and HSE06 are single points on the r²SCAN+rVV10 structures and lattice, and of those only rev-vdW-DF2 has dispersion. The cell keeps the untreated lattice, so a modified layer can be strained. Energies have no zero-point, thermal or spin–orbit terms, and none is a barrier."], "members": [{"member": "F", "note": "Bonds cut: 3 C–Si. It had 1 of its 1 ligand already.", "r²SCAN+rVV10": 7.68, "RPBE": 6.28, "rev-vdW-DF2": 7.17, "HSE06": 7.51}, {"member": "Cl", "note": "Bonds cut: 3 C–Si. It had 1 of its 1 ligand already.", "r²SCAN+rVV10": 6.46, "RPBE": 4.59, "rev-vdW-DF2": 6.09, "HSE06": 6.15}, {"member": "Br", "note": "Bonds cut: 3 C–Si. It had 1 of its 1 ligand already.", "r²SCAN+rVV10": 4.99, "RPBE": 3.02, "rev-vdW-DF2": 4.63, "HSE06": 4.72}], "agreement": {"margin": 0.03, "all methods": {"on_each_member's_sign": {"agree": 3, "disagree": 0}, "on_each_pair's_order": {"agree": 3, "disagree": 0}}, "RPBE against r²SCAN+rVV10": {"on_each_member's_sign": {"agree": 3, "disagree": 0}, "on_each_pair's_order": {"agree": 3, "disagree": 0}, "mean_difference": -1.75, "mean_absolute_difference_as_percent_of_the_mean_size": 27.4, "mean_absolute_difference_in_changes_between_members_as_percent_of_their_mean_size": 21.2}, "rev-vdW-DF2 against r²SCAN+rVV10": {"on_each_member's_sign": {"agree": 3, "disagree": 0}, "on_each_pair's_order": {"agree": 3, "disagree": 0}, "mean_difference": -0.413, "mean_absolute_difference_as_percent_of_the_mean_size": 6.5, "mean_absolute_difference_in_changes_between_members_as_percent_of_their_mean_size": 5.6}, "HSE06 against r²SCAN+rVV10": {"on_each_member's_sign": {"agree": 3, "disagree": 0}, "on_each_pair's_order": {"agree": 3, "disagree": 0}, "mean_difference": -0.25, "mean_absolute_difference_as_percent_of_the_mean_size": 3.9, "mean_absolute_difference_in_changes_between_members_as_percent_of_their_mean_size": 5.2}}}, {"quantity": "the energy to take off SiX₄(g), in eV", "methods_and_checks": ["r²SCAN+rVV10. Each value is one local removal from the lowest structure that a search found, with ligands from within 5 Å. What stays behind was only relaxed, so a value is an upper bound, and can jump by several eV between members with the atom that was within reach and how well its hole heals. All the methods share those structures, so their agreement doesn't make such a jump a trend in etching. None has been checked against a measurement. RPBE, rev-vdW-DF2 and HSE06 are single points on the r²SCAN+rVV10 structures and lattice, and of those only rev-vdW-DF2 has dispersion. The cell keeps the untreated lattice, so a modified layer can be strained. Energies have no zero-point, thermal or spin–orbit terms, and none is a barrier."], "members": [{"member": "F", "note": "Bonds cut: 3 C–Si and 3 Si–F. It had 1 of its 4 ligands, and took 3 from other atoms. Its own record lists a doubt.", "r²SCAN+rVV10": 8.72, "RPBE": 7.1, "rev-vdW-DF2": 8.32, "HSE06": 8.44}, {"member": "Cl", "note": "Bonds cut: 3 Si–Cl and 3 C–Si. It had 1 of its 4 ligands, and took 3 from other atoms. Its own record lists a doubt.", "r²SCAN+rVV10": 5.84, "RPBE": 2.52, "rev-vdW-DF2": 5.6, "HSE06": 5.08}, {"member": "Br", "note": "Bonds cut: 3 Si–Br and 3 C–Si. It had 1 of its 4 ligands, and took 3 from other atoms.", "r²SCAN+rVV10": -0.32, "RPBE": -4.29, "rev-vdW-DF2": -0.59, "HSE06": -1.04}, {"member": "I", "note": "Bonds cut: 1 C–Si and 3 Si–I. It had 3 of its 4 ligands, but by the net change it left 1 of those behind, and took 2 from other atoms.", "r²SCAN+rVV10": 0.75, "RPBE": -1.35, "rev-vdW-DF2": 0.67, "HSE06": -0.49}], "agreement": {"margin": 0.03, "all methods": {"on_each_member's_sign": {"agree": 3, "disagree": 1}, "on_each_pair's_order": {"agree": 6, "disagree": 0}}, "RPBE against r²SCAN+rVV10": {"on_each_member's_sign": {"agree": 3, "disagree": 1}, "on_each_pair's_order": {"agree": 6, "disagree": 0}, "mean_difference": -2.75, "mean_absolute_difference_as_percent_of_the_mean_size": 70.4, "mean_absolute_difference_in_changes_between_members_as_percent_of_their_mean_size": 25.7}, "rev-vdW-DF2 against r²SCAN+rVV10": {"on_each_member's_sign": {"agree": 4, "disagree": 0}, "on_each_pair's_order": {"agree": 6, "disagree": 0}, "mean_difference": -0.248, "mean_absolute_difference_as_percent_of_the_mean_size": 6.3, "mean_absolute_difference_in_changes_between_members_as_percent_of_their_mean_size": 3.1}, "HSE06 against r²SCAN+rVV10": {"on_each_member's_sign": {"agree": 3, "disagree": 1}, "on_each_pair's_order": {"agree": 6, "disagree": 0}, "mean_difference": -0.75, "mean_absolute_difference_as_percent_of_the_mean_size": 19.2, "mean_absolute_difference_in_changes_between_members_as_percent_of_their_mean_size": 9.1}}}, {"quantity": "the energy to take off CX₄(g), in eV", "methods_and_checks": ["r²SCAN+rVV10. Each value is one local removal from the lowest structure that a search found, with ligands from within 5 Å. What stays behind was only relaxed, so a value is an upper bound, and can jump by several eV between members with the atom that was within reach and how well its hole heals. All the methods share those structures, so their agreement doesn't make such a jump a trend in etching. None has been checked against a measurement. RPBE, rev-vdW-DF2 and HSE06 are single points on the r²SCAN+rVV10 structures and lattice, and of those only rev-vdW-DF2 has dispersion. The cell keeps the untreated lattice, so a modified layer can be strained. Energies have no zero-point, thermal or spin–orbit terms, and none is a barrier."], "members": [{"member": "F", "note": "Bonds cut: 3 C–Si, 1 C–C and 4 Si–F. It had none of its 4 ligands, and took 4 from other atoms.", "r²SCAN+rVV10": 13.96, "RPBE": 11.64, "rev-vdW-DF2": 12.94, "HSE06": 13.2}, {"member": "Cl", "note": "Bonds cut: 3 C–Si, 1 C–C and 4 Si–Cl. It had none of its 4 ligands, and took 4 from other atoms.", "r²SCAN+rVV10": 10.36, "RPBE": 6.44, "rev-vdW-DF2": 9.29, "HSE06": 9.26}, {"member": "Br", "note": "Bonds cut: 4 Si–Br, 3 C–Si and 1 C–C. It had none of its 4 ligands, and took 4 from other atoms.", "r²SCAN+rVV10": 4.13, "RPBE": -0.28, "rev-vdW-DF2": 3.12, "HSE06": 3.28}, {"member": "I", "note": "Bonds cut: 1 C–Si, 1 C–C and 4 Si–I. It had none of its 4 ligands, and took 4 from other atoms.", "r²SCAN+rVV10": 6.62, "RPBE": 4.16, "rev-vdW-DF2": 5.93, "HSE06": 5.37}], "agreement": {"margin": 0.03, "all methods": {"on_each_member's_sign": {"agree": 3, "disagree": 1}, "on_each_pair's_order": {"agree": 6, "disagree": 0}}, "RPBE against r²SCAN+rVV10": {"on_each_member's_sign": {"agree": 3, "disagree": 1}, "on_each_pair's_order": {"agree": 6, "disagree": 0}, "mean_difference": -3.28, "mean_absolute_difference_as_percent_of_the_mean_size": 37.4, "mean_absolute_difference_in_changes_between_members_as_percent_of_their_mean_size": 23.3}, "rev-vdW-DF2 against r²SCAN+rVV10": {"on_each_member's_sign": {"agree": 4, "disagree": 0}, "on_each_pair's_order": {"agree": 6, "disagree": 0}, "mean_difference": -0.948, "mean_absolute_difference_as_percent_of_the_mean_size": 10.8, "mean_absolute_difference_in_changes_between_members_as_percent_of_their_mean_size": 3.5}, "HSE06 against r²SCAN+rVV10": {"on_each_member's_sign": {"agree": 4, "disagree": 0}, "on_each_pair's_order": {"agree": 6, "disagree": 0}, "mean_difference": -0.99, "mean_absolute_difference_as_percent_of_the_mean_size": 11.3, "mean_absolute_difference_in_changes_between_members_as_percent_of_their_mean_size": 5.2}}}]}